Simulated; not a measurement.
{"formula": "Li4Be3(PO4)3Cl", "space_group": "P-43n", "property": "lattice thermal conductivity", "of": {"temperature_K": 600}, "method": {"name": "the phonons' Boltzmann equation with three-phonon, four-phonon and isotope scattering, and wave-like tunnelling between branches, on forces from r²SCAN", "program": "The DFT code, phono3py 4.13 and FourPhonon 1.3, with our own scripts for the force constants", "known_error": "In our test of r²SCAN near 300 K on 44 crystals that are bonded in three dimensions, it lay typically 13% above single crystals' measured values and 50% above polycrystals', and one in ten was off by a factor of 2."}, "notes": ["The conductivity is a mean over directions, for the perfect lattice as it is at 0 K, whether or not that survives to this temperature.", "The force constants were fitted to the forces in 32 randomly displaced supercells, with Born charges found by perturbation theory with r²SCAN.", "The strongest bonds set the cubic forces' share, which says little of a loosely held atom.", "The carriers' medians are weighted by the heat that each mode carries, and that of the free path needn't be the product of the other two. These medians follow whichever modes still carry the heat, so more scattering can raise them.", "Branches are counted from the lowest at each wavevector.", "The phonons' mesh has 125 wavevectors, and a listed mode's share of the heat is that of all its equivalent wavevectors together. The modes nearest Γ also stand for the longer waves that the mesh misses, so their shares, and those of the lowest frequencies, depend on the mesh.", "Tunnelling between branches is in the conductivity, and is left out of the shares of the heat and of the medians.", "Wavevectors q are in the reciprocal axes of the conventional cell.", "The remaining notes are on the crystal's structure and ground state.", "The gap in r²SCAN is typically 20 to 30% too narrow, by our tests."], "values": {"conductivity_W_per_m_K": 6.8, "isotopically_pure_conductivity_W_per_m_K": 6.8, "conductivity_in_100_nm_grains_W_per_m_K": 4.4, "frequency_below_which_heat_is_carried_in_100_nm_grains_cm-1": {"50%": 81, "90%": 228}, "percent_of_heat_by_the_lowest_three_branches_in_100_nm_grains": 70, "lattice_thermal_diffusivity_mm2_per_s": 2.2, "isochoric_heat_capacity_MJ_per_m3_K": 3.15, "heat_carriers": {"median_free_path_nm": 52, "median_speed_km_per_s": 3.9, "median_lifetime_ps": 13, "percent_of_heat_capacity_that_carries_half_the_heat": 0.44}, "frequency_below_which_heat_is_carried_cm-1": {"50%": 65, "90%": 171}, "percent_of_heat_by_frequency_cm-1": {"0 to 50": 30, "50 to 100": 48, "100 to 150": 8, "150 to 200": 5, "200 to 250": 3, "250 to 300": 1, "over 300": 4}, "percent_of_heat_by_branch": {"1": 37, "2": 33, "3": 11, "4": 2, "5": 1, "6": 0, "7 to 138": 15}, "modes_that_carry_the_most_heat": [{"branch": 2, "at": "q = (1/5, 0, 0)", "equivalent_wavevectors": 6, "frequency_cm-1": 38, "speed_km_per_s": 4.5, "lifetime_ps": 41, "percent_of_heat": 10.2}, {"branch": 1, "at": "q = (1/5, 0, 0)", "equivalent_wavevectors": 6, "frequency_cm-1": 38, "speed_km_per_s": 4.5, "lifetime_ps": 41, "percent_of_heat": 10.2}, {"branch": 1, "at": "q = (1/5, 1/5, 0)", "equivalent_wavevectors": 12, "frequency_cm-1": 47, "speed_km_per_s": 3.9, "lifetime_ps": 31, "percent_of_heat": 9.7}, {"branch": 2, "at": "q = (1/5, 1/5, 0)", "equivalent_wavevectors": 12, "frequency_cm-1": 54, "speed_km_per_s": 4.2, "lifetime_ps": 18, "percent_of_heat": 6.7}, {"branch": 1, "at": "q = (2/5, 1/5, 0)", "equivalent_wavevectors": 24, "frequency_cm-1": 76, "speed_km_per_s": 3.8, "lifetime_ps": 13, "percent_of_heat": 6.1}, {"branch": 3, "at": "q = (1/5, 0, 0)", "equivalent_wavevectors": 6, "frequency_cm-1": 60, "speed_km_per_s": 7.0, "lifetime_ps": 8.4, "percent_of_heat": 5.0}, {"branch": 1, "at": "q = (1/5, 1/5, 1/5)", "equivalent_wavevectors": 8, "frequency_cm-1": 60, "speed_km_per_s": 4.0, "lifetime_ps": 19, "percent_of_heat": 3.8}, {"branch": 2, "at": "q = (1/5, 1/5, 1/5)", "equivalent_wavevectors": 8, "frequency_cm-1": 60, "speed_km_per_s": 4.0, "lifetime_ps": 19, "percent_of_heat": 3.8}], "heat_capacity_weighted_anharmonic_linewidth_percent_of_frequency": 2.5, "cubic_forces_at_classical_thermal_displacements_percent_of_harmonic": 20, "four_phonon_percent_of_heat_carrying_phonons_scattering": 11, "tunnelling_percent_of_conductivity": 13}, "structure": {"cell": {"a": 8.013}, "sites": [["Li", "8e", 0.1745, 0.1745, 0.1745], ["Be", "6c", 0.25, 0.5, 0], ["P", "6d", 0.25, 0, 0.5], ["O", "24i", 0.085, 0.3649, 0.6434], ["Cl", "2a", 0, 0, 0]], "relaxed_in": "r²SCAN", "starting_structure": "a measured one from the Crystallography Open Database"}, "ground_state": {"method": "r²SCAN", "program": "dft", "energy_above_hull_meV_per_atom": 0, "magnetic_order": "none"}, "notes_on_the_results": {"notes": ["The conductivity would be 12% higher without four-phonon scattering, and unchanged in the relaxation-time approximation.", "Our own correction for the longest sound waves, which phono3py's mesh samples poorly, gives 18% of the conductivity.", "The grains' walls are taken to scatter every phonon. The conductivity in grains includes 0.88 W/(m K) of tunnelling, which was calculated again with the walls' scattering added to the modes' widths.", "Tunnelling isn't calculated again for the mean values without four-phonon scattering and with one isotope of each element, but is held at 0.88 W/(m K).", "By the fitted force constants, the lowest optical mode at Γ is 116 cm⁻¹, with 87% of its kinetic energy on Cl; and the lowest mode of the waves that double the cell, at X, is 88 cm⁻¹, moving the atoms mostly across the wavevector, with 45% of its kinetic energy on O, 22% on Cl and 21% on P. A mode can be low because its atoms are heavy, so these shares needn't show which atom is held most loosely.", "A separate calculation of its harmonic spectrum, by frozen waves, found no imaginary mode at its own wavevectors."]}, "run_times": {"this_property": ["Drawing of randomly displaced supercells: 3 s on 4 vCPUs (AMD EPYC).", "r²SCAN single point, 36 runs: from 9 s (184 atoms, 2 k-points) to 32 s (230 atoms, 4 k-points) on 16 vCPUs (AMD EPYC), summing to 11 min.", "r²SCAN DFPT permittivity and Born charges with their ground state (46 atoms, 3×3×3 k-mesh, further k-points of its own for the field's response): 18 s on 16 vCPUs (AMD EPYC).", "phono3py and FourPhonon, phonon Boltzmann transport with three-phonon scattering and randomly sampled four-phonon processes, after a fit of force constants to given forces (46 atoms, 125 three-phonon q-points): 2.9 min on 16 vCPUs (AMD EPYC).", "Together these used 3.9 vCPU-hours."]}}